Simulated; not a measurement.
{"formula": "YAgSe2", "space_group": "P2_12_12_1", "property": "point defect", "of": {"defect": "Ag on Y's site"}, "method": {"name": "HSE06 supercell at one k-point, with the atoms held where r²SCAN left them after a search in PBEsol, and corrected for its size", "program": "VASP 6.6.1, with our DFT code for the band gap and the permittivities, and pydefect 0.10.1 for the correction"}, "notes": ["Charges from +2 to −4 were calculated, in a supercell of 64 atoms whose images lie 10.9 Å apart. There, at one mean-value k-point, away from Γ, VASP relaxed 29 defect structures with PBEsol, and then, with r²SCAN, the best at each charge that the defect held. A relaxation stops, often at its first step in the second functional, once it is predicted to gain under 4 meV more in the first or 8 meV in the second, and that gain is counted. One that runs out of steps may have up to 50 meV left. The size correction (after Kumagai and Oba) uses a static permittivity of 14.6 to 17.3 by axis.", "VASP then ran HSE06 on four of the defect's structures and on the perfect cell, with the atoms held. Those are the states that were stable in r²SCAN or might become so, with any other spin that lay lowest in PBEsol but that neither of the two could hold, and the hybrid hasn't tested any other charge. The valence-band top is the perfect cell's highest level, moved by r²SCAN's step from its k-point to the true top, and the gap of 2.1 eV is HSE06's by our DFT code.", "Where Ag has a partly filled d or f shell, its levels are less sure, since its structures and spins come from semilocal functionals, and a hybrid too can misplace such a shell.", "Only the nearest neighbours are listed, so longer bonds may be left out.", "The remaining notes are on the crystal's structure and ground state.", "A real form can lie above another if it is made at high pressure or temperature. DFT can also misrank two forms, as r²SCAN puts rutile above anatase, and hcp Co above bcc.", "r²SCAN puts Cu's and Ag's filled d levels too high, so such a compound's gap is typically 0.6 to 1.1 eV too narrow, and can close."], "caution": "Some of these results are doubtful; see the notes after them.", "structure": {"cell": {"a": 4.243, "b": 6.821, "c": 13.787}, "sites": [["Ag", "4a", 0.005, 0.2051, 0.3743], ["Y", "4a", 0.2302, 0.7055, 0.3725], ["Se", "4a", 0.2305, 0.5905, 0.7262], ["Se", "4a", 0.2349, 0.991, 0.5258]], "relaxed_in": "r²SCAN", "starting_structure": "a calculated one from the Materials Project"}, "values": {"host_band_gap_eV": 2.06, "stable_charges": [0, -1, -2], "transition_levels": [{"charges": "0/-1", "above_valence_band_eV": null, "below_conduction_band_eV": null}, {"charges": "-1/-2", "above_valence_band_eV": null, "below_conduction_band_eV": null}]}, "ground_state": {"method": "r²SCAN", "program": "our DFT code", "energy_above_hull_meV_per_atom": 10, "magnetic_order": "none"}, "notes_on_the_results": {"notes": ["A carrier is widely spread in the hybrid. In so small a cell its exchange with itself and the size correction then make its level too deep, so that isn't settled. In our tests such acceptors came out 0.15 to 0.35 eV deeper than measured.", "As the Fermi level rises through the gap, the defect's charge goes from 0 to −1, then −2. (0/−1) isn't settled, and came out 0.04 eV above the valence-band top and 2.02 eV below the conduction-band bottom. (−1/−2) isn't settled, and came out 0.30 eV above the valence-band top and 1.76 eV below the conduction-band bottom. No positive state was found to be stable in the gap (though the crossing (+1/0) lies only 0.13 eV inside the valence band).", "Counting from the valence-band top, the study from r²SCAN's energies, in the same gap, has (0/−1) not settled; (−1/−2) at 0.20 eV.", "At a charge of −2, it has 3 Se at 2.60 to 2.80 Å and 1 Ag at 3.15 Å, where Y had 6 Se at 2.86 to 2.89 Å (of which 3 Se are now 3.26 to 3.84 Å away), and lies 0.9 Å off the site. At a charge of −1, with one unpaired electron, it has 3 Se at 2.60 to 2.81 Å and 1 Ag at 3.05 Å, where Y had 6 Se at 2.86 to 2.89 Å (of which 3 Se are now 3.22 to 3.78 Å away), and lies 1.0 Å off the site, and one Ag atom has moved 1.4 Å towards the defect's site. At a charge of 0, it has 3 Se at 2.57 to 2.81 Å and 1 Ag at 2.97 Å, where Y had 6 Se at 2.86 to 2.89 Å (of which 3 Se are now 3.22 to 3.85 Å away), and lies 1.1 Å off the site, and one Ag atom has moved 1.4 Å towards the defect's site.", "At a charge of 0 and −1 a carrier has a wide orbital, which in so small a cell gains up to 0.08 eV too much by exchange with itself, so it may be bound that much less.", "The remaining notes are on the crystal's structure and ground state.", "The crystal lies 10 meV per atom above another structure of this formula, one built by analogy with a form of YAgTe₂, in space group P-42_1m."], "on_the_method": {"known_error": "This sort of defect wasn't checked systematically, but donors' levels deeper than 0.1 eV were 0.3 eV from measured ones on average, and anion vacancies' 0.5 eV."}}, "run_times": {"this_property": ["Our DFT code, r²SCAN single point (16 atoms, 24 k-points): 18 s on 4 vCPUs (AMD EPYC).", "Our DFT code, HSE06 single point with band energies (16 atoms, 24 k-points, bands at 2 k-points): 3.4 min on 16 vCPUs (AMD EPYC).", "Our DFT code, r²SCAN single point with band energies (16 atoms, 64 k-points, bands at 4 k-points): 32 s on 4 vCPUs (AMD EPYC).", "Our DFT code, r²SCAN DFPT Γ-point phonons, permittivity and Born charges with their ground state (16 atoms, 48 k-points, further k-points of its own for the field's response): 3.0 min on 16 vCPUs (AMD EPYC).", "pydefect, finite-size charge corrections, 32 runs: 2 to 3 s each on 4 vCPUs (AMD EPYC), summing to 79 s.", "Its runs, timed or not, include those on the perfect crystal, and the semilocal search for the defect's structures."]}}